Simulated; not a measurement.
{"formula": "K7Ta(SO4)6", "space_group": "R-3", "property": "electronic permittivity and Born charges", "method": {"name": "HSE06 perturbation theory, with the ions held, on the structure from r²SCAN", "program": "dft", "known_error": "In our tests of HSE06 on 19 crystals without moments, the electronic permittivity was typically 2% from the measured one, and at worst 35% too low."}, "notes": ["The indices and the reflectance, at normal incidence, hold well below the gap and above the vibrations, and the polarisability is by Clausius and Mossotti's relation. A single permittivity is a mean over directions, and the single index and the reflectance follow from the mean electronic permittivity. The principal indices are listed lowest first, and the birefringence is their spread.", "Tensors have x along a and y in the plane of a and b, and a Born tensor is that of the atom at its site's listed position, with a row for each direction of the field. An element's sites are numbered in the structure's order.", "The structure's stability wasn't tested in HSE06.", "The values leave out spin–orbit coupling.", "The remaining notes are on the crystal's structure and ground state.", "In a wide-gap oxide of Ti, V, Nb, Ta, Mo or W, the gap in r²SCAN is typically 0 to 15% below the measured edge of absorption, by our tests.", "With spin–orbit coupling a gap in r²SCAN is usually too narrow, so it needn't be nearer the real one than the gap without."], "structure": {"cell": {"a": 15.257, "c": 9.233}, "sites": [["K", "3a", 0, 0, 0], ["K", "18f", 0.0639, 0.2834, 0.1149], ["Ta", "3b", 0, 0, 0.5], ["S", "18f", 0.0335, 0.1914, 0.7243], ["O", "18f", -0.0109, 0.1528, 0.8671], ["O", "18f", -0.0044, 0.7385, 0.3352], ["O", "18f", 0.0153, 0.9028, 0.3779], ["O", "18f", 0.1028, 0.5784, 0.389]], "relaxed_in": "r²SCAN", "starting_structure": "a measured one from the Crystallography Open Database"}, "values": {"electronic_permittivity": 2.27, "refractive_index": 1.51, "principal_refractive_indices": [1.502, 1.502, 1.513], "birefringence": 0.011, "reflectance_below_the_gap": 0.041, "electronic_polarisability_Å3_per_formula_unit": 44.0, "electronic_permittivity_tensor": [[2.25, 0, 0], [0, 2.25, 0], [0, 0, 2.29]], "born_charges_e": [{"site": "K1", "mean": 1.16, "tensor": [[1.07, 0.05, 0], [-0.05, 1.07, 0], [0, 0, 1.35]]}, {"site": "K2", "mean": 1.24, "tensor": [[1.19, -0.03, -0.01], [-0.01, 1.36, -0.04], [0.02, -0.04, 1.18]]}, {"site": "Ta", "mean": 6.32, "tensor": [[6.06, 1.26, 0], [-1.26, 6.06, 0], [0, 0, 6.85]]}, {"site": "S", "mean": 3.69, "tensor": [[3.15, -0.58, -0.43], [-0.04, 4.13, 0.62], [-0.05, 0.74, 3.79]]}, {"site": "O1", "mean": -1.4, "tensor": [[-1.03, -0.04, 0.37], [-0.04, -1.13, 0.11], [0.28, 0.33, -2.03]]}, {"site": "O2", "mean": -1.37, "tensor": [[-1.45, 0.6, -0.27], [0.63, -1.6, 0.24], [-0.19, 0.05, -1.07]]}, {"site": "O3", "mean": -2.09, "tensor": [[-1.15, 0.64, 0.58], [0.78, -2.86, -1.66], [0.64, -1.7, -2.27]]}, {"site": "O4", "mean": -1.32, "tensor": [[-1.74, 0.53, 0.02], [0.25, -1.24, 0.05], [0.19, -0.07, -0.98]]}]}, "ground_state": {"method": "r²SCAN", "program": "dft", "energy_above_hull_meV_per_atom": 0, "magnetic_order": "none"}, "run_times": {"this_property": ["HSE06 single point (38 atoms, 4 k-points): 13 s on 16 vCPUs (AMD EPYC).", "HSE06 DFPT permittivity and Born charges with their ground state (38 atoms, 4 k-points, further k-points of its own for the field's response): 67 s on 16 vCPUs (AMD EPYC).", "Together these used 21 vCPU-minutes."]}}